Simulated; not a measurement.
{"formula": "Nb2Pd9Al", "space_group": "P4/mmm", "property": "Bader charges", "method": {"name": "r²SCAN, with Bader's analysis of the density", "program": "our DFT code", "known_error": "In our tests on over 100 crystals, our DFT code's and VASP's mean charges of an element differed by 0.01 e in the median, and by about 0.3 e at most, in perchlorates, where our DFT code's match a calculation with all the electrons."}, "notes": ["Sites are numbered by element in the order of the structure's list, and are given only where an element's atoms differ by 0.05 e or more.", "A Bader charge is not an oxidation state: in a salt it's usually smaller, and in an alloy it also counts how the atoms share the space.", "Our own script averages the atoms' charges, and gives any maximum of the density on a bond between two like atoms of a non-metal or metalloid to those atoms.", "Electrons between the atoms, as in an electride, count as an atom's unless the density has a maximum there."], "caution": "The crystal's structure or ground state is in some doubt; see the notes after the results.", "structure": {"cell": {"a": 3.916, "c": 11.773}, "sites": [["Nb", "2g", 0, 0, 0.3272], ["Pd", "1c", 0.5, 0.5, 0], ["Pd", "2e", 0, 0.5, 0.5], ["Pd", "2h", 0.5, 0.5, 0.3338], ["Pd", "4i", 0, 0.5, 0.1664], ["Al", "1a", 0, 0, 0]], "relaxed_in": "r²SCAN", "starting_structure": "a calculated one from the Alexandria database"}, "values": {"mean_charges_e": {"Nb": 1.49, "Pd": -0.51, "Al": 1.57}, "charges_of_unlike_sites_e": {"Pd1": -0.6, "Pd2": -0.47, "Pd3": -0.48, "Pd4": -0.52}, "mean_basin_volumes_Å3": {"Nb": 12.8, "Pd": 16.3, "Al": 8.3}}, "ground_state": {"method": "r²SCAN", "program": "our DFT code", "energy_above_hull_meV_per_atom": 45, "magnetic_order": "ferromagnetic", "kind_of_order_is_decided_in_this_method": false}, "notes_on_the_results": {"notes": ["The remaining notes are on the crystal's structure and ground state.", "The magnetic order is undecided, since the lowest states are too close to rank with confidence. DFT often gives a metal weak moments that the real one lacks, so this one's may not be real."]}, "run_times": {"this_property": ["Our DFT code, r²SCAN single point with Bader charges (12 atoms, 486 k-points, spin-polarised): 20 s on 16 vCPUs (AMD EPYC)."]}}